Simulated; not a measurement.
{"formula": "W6PCl17", "space_group": "C2", "property": "dielectric response", "method": {"name": "r²SCAN+U+rVV10 (U = 3 eV on W) finite displacements for the vibrations and the Born charges, by forces and Berry phases, and PBEsol+U (U = 6.2 eV on W) perturbation theory for the electronic permittivity, at 0 K, in its magnetic order and averaged over that order's domains", "program": "dft", "known_error": "In our tests on magnetic insulators, nearly all with a U, PBEsol's electronic permittivity on its own structures was typically 17% above the measured one (17 crystals, whose mean errors ran from 5 to 40%), and in CrN, where it stood in as it does here, both permittivities were about 35% above those of one measured film, but no tested crystal was made of layers or chains or had a moment on a 4d or 5d metal."}, "notes": ["The indices and the reflectance, at normal incidence, hold well below the gap and above the vibrations, and the polarisability is by Clausius and Mossotti's relation. A single permittivity is a mean over directions, and the single index and the reflectance follow from the mean electronic permittivity. The principal indices are listed lowest first, and the birefringence is their spread.", "Tensors have x along a and y in the plane of a and b, and a Born tensor is that of the atom at its site's listed position, with a row for each direction of the field. An element's sites are numbered in the structure's order.", "The listed frequencies are harmonic, at Γ and transverse, with each degenerate set given once. Stability away from Γ wasn't calculated.", "The static permittivity is for a cell that keeps its shape, so it leaves out any part from a piezoelectric strain.", "The values leave out spin–orbit coupling.", "The remaining notes are on the crystal's structure and ground state.", "The crystal's structure is within 0.1 Å of space group Imm2.", "The magnetic orders were compared without spin–orbit coupling, which is strong on W, and can change which is lowest.", "r²SCAN+U+rVV10 can choose the wrong magnetic order, or give one to a crystal that really has none.", "With a U, an order of the d orbitals can distort a crystal far more than it really does."], "caution": "Some of these results are doubtful; see the notes after them.", "values": {"static_permittivity": 6.2, "electronic_permittivity": 5.02, "ionic_permittivity": 1.18, "refractive_index": 2.24, "principal_refractive_indices": [2.082, 2.135, 2.484], "birefringence": 0.402, "reflectance_below_the_gap": 0.147, "electronic_polarisability_Å3_per_formula_unit": 77.3, "static_permittivity_tensor": [[7.07, 0, 1.24], [0, 5.29, 0], [1.24, 0, 6.25]], "electronic_permittivity_tensor": [[5.52, 0, 0.88], [0, 4.56, 0], [0.88, 0, 4.99]], "born_charges_e": [{"site": "W1", "mean": 1.51, "tensor": [[1.29, 0.51, -1.6], [-0.06, 1.15, 0.38], [-0.86, 0.68, 2.08]]}, {"site": "W2", "mean": 1.97, "tensor": [[2.22, 0.77, 0.14], [0.61, 2.12, 0.35], [0.18, 0.32, 1.58]]}, {"site": "W3", "mean": 2.89, "tensor": [[3.61, 0.2, 1.35], [-0.7, 2.06, -0.06], [1.02, 0.51, 3.0]]}, {"site": "P", "mean": 0.86, "tensor": [[0.63, 0, 0.7], [0, 1.05, 0], [0.35, 0, 0.9]]}, {"site": "Cl1", "mean": -0.62, "tensor": [[-0.24, 0, 0.47], [0, -0.88, 0], [0.29, 0, -0.75]]}, {"site": "Cl2", "mean": -0.92, "tensor": [[-0.38, 0, 0.64], [0, -0.4, 0], [0.82, 0, -1.99]]}, {"site": "Cl3", "mean": -1.03, "tensor": [[-0.09, 0, 0.69], [0, -0.83, 0], [1.09, 0, -2.18]]}, {"site": "Cl4", "mean": -0.68, "tensor": [[-0.62, -0.16, 0.1], [-0.29, -0.66, 0.64], [0.16, 0.4, -0.77]]}, {"site": "Cl5", "mean": -0.62, "tensor": [[-0.83, -0.16, -0.14], [0.07, -0.36, 0.38], [-0.27, 0.37, -0.67]]}, {"site": "Cl6", "mean": -0.36, "tensor": [[-0.49, 0.47, 0.33], [0.25, -0.36, -0.26], [0.08, -0.16, -0.24]]}, {"site": "Cl7", "mean": -0.75, "tensor": [[-0.28, 0.01, -0.43], [0.18, -0.65, -0.18], [-0.12, -0.39, -1.33]]}, {"site": "Cl8", "mean": -0.63, "tensor": [[-0.88, -0.16, 0.65], [-0.05, -0.62, 0.19], [0.35, 0.11, -0.4]]}, {"site": "Cl9", "mean": -1.28, "tensor": [[-1.38, -1.41, -0.43], [-1.17, -1.93, -0.5], [-0.5, -0.69, -0.53]]}, {"site": "Cl10", "mean": -1.19, "tensor": [[-2.61, -0.22, -1.22], [-0.52, -0.23, -0.18], [-1.31, -0.02, -0.73]]}], "infrared_active_frequencies_cm-1": [40, 48, 57, 64, 67, 72, 72, 77, 79, 86, 91, 95, 96, 101, 103, 104, 104, 115, 118, 120, 122, 135, 135, 137, 137, 142, 143, 154, 157, 158, 161, 161, 165, 170, 171, 180, 223, 227, 230, 242, 244, 248, 252, 254, 264, 268, 273, 276, 285, 289, 289, 299, 307, 315, 318, 320, 323, 325, 327, 327, 331, 332, 333, 335, 339, 347, 360, 401, 401], "permittivity_that_each_adds": [0.02, 0.03, 0.0, 0.01, 0.0, 0.0, 0.0, 0.01, 0.08, 0.0, 0.01, 0.0, 0.02, 0.02, 0.0, 0.0, 0.0, 0.02, 0.01, 0.02, 0.01, 0.0, 0.0, 0.0, 0.02, 0.0, 0.0, 0.0, 0.0, 0.0, 0.01, 0.0, 0.0, 0.0, 0.02, 0.0, 0.0, 0.09, 0.04, 0.0, 0.0, 0.02, 0.04, 0.0, 0.04, 0.05, 0.0, 0.0, 0.01, 0.04, 0.0, 0.03, 0.0, 0.0, 0.0, 0.0, 0.0, 0.09, 0.0, 0.0, 0.02, 0.16, 0.1, 0.01, 0.0, 0.09, 0.01, 0.0, 0.0], "other_optical_frequencies_cm-1": [], "highest_polar_longitudinal_frequency_cm-1": 401}, "structure": {"cell": {"a": 17.694, "b": 9.91, "c": 7.013, "beta": 113.08}, "sites": [["W", "4c", 0.0003, 0, 0.2308], ["W", "4c", 0.0871, 0.4127, 0.088], ["W", "4c", 0.1509, 0.1382, 0.1486], ["P", "2a", 0, 0.1921, 0], ["Cl", "2a", 0, 0.816, 0], ["Cl", "2b", 0, 0.1617, 0.5], ["Cl", "2b", 0, 0.8321, 0.5], ["Cl", "4c", 0.0005, 0.5162, 0.7531], ["Cl", "4c", 0.1477, 0.9683, 0.3961], ["Cl", "4c", 0.1479, 0.9699, 0.8978], ["Cl", "4c", 0.1682, 0.3054, 0.42], ["Cl", "4c", 0.1684, 0.3078, 0.9147], ["Cl", "4c", 0.1726, 0.6023, 0.1712], ["Cl", "4c", 0.2075, 0.6198, 0.7059]], "relaxed_in": "r²SCAN+U+rVV10 (U = 3 eV on W)", "starting_structure": "a calculated one from the Materials Project"}, "ground_state": {"method": "r²SCAN+U+rVV10", "program": "dft", "energy_above_hull_meV_per_atom": 137, "magnetic_order": "antiferromagnetic"}, "notes_on_the_results": {"notes": ["Perturbation theory here doesn't take r²SCAN with spin, so the electronic permittivity is PBEsol+U's, on the same structure. HSE06 gave no electronic permittivity. One of its runs stopped before its end. So PBEsol stood in for HSE06, with a U of 6.2 eV on W. In our tests PBEsol+U's value was 8 to 34% above HSE06's in seven magnets, and 81% in one with a narrow gap, so it doesn't compare well with another crystal's in HSE06.", "Of the 1.18 that the ions add to the mean permittivity, 0.16 comes from the vibration at 332 cm⁻¹ (kinetic energy 83% Cl and 14% W) and 0.10 from that at 333 cm⁻¹ (87% Cl and 12% W). The polar vibrations' mean frequency, weighted by what each adds and taken over inverse squares, is 173 cm⁻¹. That leaves out those under 77 cm⁻¹, which together add only 0.06.", "The lowest optical vibration's kinetic energy is 52% W and 48% Cl, and the highest one's 94% P.", "With so narrow a gap the electronic permittivity can be far off.", "For comparison, the crystal was relaxed again and calculated wholly in PBEsol, with a U of 6.2 eV on W, without dispersion forces. Its volume there is 15.9% larger. Its gap on the k-mesh is then 1.14 eV. That gives a mean electronic permittivity of 3.78 and a static one of 4.85, with the lowest vibration at 20 cm⁻¹. That relaxation, and any run in PBEsol with phonons or Berry phases, count in this record's times, but not in its values.", "The remaining notes are on the crystal's structure and ground state.", "The crystal's relaxation began in space group Imm2 with 24 atoms in the primitive cell, and didn't keep that symmetry.", "The lowest calculated mixture of competing phases rests on the fitted energy of W, with which that metal's compounds are usually off by 0.1 eV for each of its atoms, and seldom by over 0.3. Alloys and other metal-rich compounds of W are left out in r²SCAN+U+rVV10, and one of them might lower the mixture.", "A U works against bonds between atoms of Mo or W, and favours moments in their place. In this crystal, atoms of Mo or W have moments, and their polyhedra share edges or faces. Not all such neighbours really bond. But if these do, their moments, their couplings and the gap may be false, and a form with shorter bonds may be more stable.", "The gap in r²SCAN+U+rVV10 may be too narrow, but a U on Mo or W can also open a gap in a crystal that is really a metal."]}, "run_times": {"this_property": ["r²SCAN+U+rVV10 finite-difference Γ-point phonons with their ground state (48 atoms, 24 k-points, spin-polarised): 87 min on 16 vCPUs (AMD EPYC).", "r²SCAN+U+rVV10 single point with Berry-phase polarisation, 145 runs (48 atoms, 48 k-points, spin-polarised): 93 s to 3.5 min each on 16 vCPUs (AMD EPYC), summing to 6.3 h.", "HSE06 single point, unfinished (48 atoms, 12 k-points, spin-polarised): 20 h on 16 vCPUs (AMD EPYC).", "PBEsol+U single point, 3 runs (48 atoms, spin-polarised): from 22 s (12 k-points) to 57 s (48 k-points) on 16 vCPUs (AMD EPYC), summing to 1.7 min.", "PBEsol+U search for the lowest filling of the orbitals (48 atoms, 4 k-points, spin-polarised, light settings): 2.1 min on 16 vCPUs (AMD EPYC).", "PBEsol+U single point with band energies, 5 runs (48 atoms, spin-polarised): from 98 s (32 k-points, bands at 15 k-points) to 3.2 min (48 k-points, bands at 91 k-points) on 16 vCPUs (AMD EPYC), summing to 12 min.", "PBEsol+U DFPT permittivity and Born charges with their ground state (48 atoms, 24 k-points, further k-points of its own for the field's response, spin-polarised): 7.7 min on 16 vCPUs (AMD EPYC).", "PBEsol+U relaxation, 2 runs (48 atoms, spin-polarised): 70 s (32 k-points, 2 steps) and 2.0 min (18 k-points, 11 steps) on 16 vCPUs (AMD EPYC).", "PBEsol+U DFPT Γ-point phonons, permittivity and Born charges with their ground state (48 atoms, 3×3×3 k-mesh, further k-points of its own for the field's response, spin-polarised): 81 min on 16 vCPUs (AMD EPYC).", "Together these used 472 vCPU-hours."]}}